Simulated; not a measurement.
{"formula": "NaF2", "space_group": "Immm", "property": "magnetic ground state among collinear orders", "method": {"name": "r²SCAN", "program": "dft", "known_error": "On insulators without a U in our tests, it told rightly whether a magnet has a net moment or is an antiferromagnet in 124 of 135, missed measured ordered moments by 0.4 μB on average, and gave an order to 9 of 22 that really have none. Its competing phases and elements may have used any of our builds. Put on one zero, their energies agreed within 0.13 meV per atom in nine of ten, but about one magnetic run in fifty ended in another state."}, "notes": ["The moments are spins alone, and a site's is that within a sphere whose radius is about 0.4 of its atom's shortest bond.", "Where the moments lie on non-metals, the gap in r²SCAN can be far narrower than a hybrid functional's."], "caution": "Some of these results are doubtful; see the notes after them.", "structure": {"cell": {"a": 4.095, "b": 4.295, "c": 4.296}, "sites": [["Na", "2a", 0, 0, 0], ["F", "4h", 0, 0.2272, 0.5]], "relaxed_in": "r²SCAN", "starting_structure": "a calculated one from the Alexandria database"}, "values": {"magnetic_order": "antiferromagnetic", "kind_of_order_is_decided_in_this_method": true, "net_moment_μB_per_formula_unit": 0.0, "site_moments_μB": {"F": [0.43, -0.43]}, "list_of_orders": [{"order": "the ground state's order (spins opposed in all of the F–F pairs at 2.34 Å and half at 2.97 Å)", "energy_meV_per_magnetic_atom": -44}, {"order": "parallel spins", "energy_meV_per_magnetic_atom": 0}, {"order": "spins opposed in none of the F–F pairs at 2.34 Å and half at 2.97 Å", "energy_meV_per_magnetic_atom": 0.1}, {"order": "spins opposed in none of the F–F pairs at 2.34 Å and all at 2.97 Å", "energy_meV_per_magnetic_atom": 0.1}]}, "ground_state": {"method": "r²SCAN", "program": "dft", "energy_above_hull_meV_per_atom": 6}, "notes_on_the_results": {"notes": ["By their coarse meshes of k-points, the list's energies can be several meV off.", "The crystal's relaxation began in space group C2/m with 3 atoms in the primitive cell, and ended within 0.03 Å of the higher symmetry of space group Immm.", "Spins are parallel out to 1.95 Å, and opposed in all of the F–F pairs at 2.34 Å and in half at 2.97 Å. The spins form (0 1 −1) layers 1.4 to 1.7 Å apart, two up and two down.", "This is the lowest state found from 17 collinear starts. The list's distances and energies, per F, are from rougher runs with fewer k-points, on one structure close to the final one. With the two compared states relaxed and with the full k-points, this state lies 30 meV per F below parallel spins."]}}